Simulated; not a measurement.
{"material": "LaScO₃/LaLuO₃ on LaInO₃(001)", "family": "junctions of perovskite oxides", "design": {"substrate": "LaInO3", "face": "001", "first": "LaScO3", "second": "LaLuO3"}, "junction": "LaScO₃/LaLuO₃ on LaInO₃(001)", "structure": "perovskite", "substrate": "LaInO₃", "face": "(001)", "method": {"program": "dft", "version": "0.2.0 for most permittivities and relaxations of superlattices", "settings": "PAW at 520 eV. Each layer is relaxed in r²SCAN as a strained bulk crystal. Its band edges are those of a dielectric-dependent hybrid, which is PBE0 with its share of exact exchange set once to the inverse of the layer's electronic permittivity in r²SCAN. r²SCAN adds the shifts from a finer k-mesh and from spin–orbit coupling. The potentials at the atoms of an r²SCAN superlattice line up the two layers, whose middles are held while the interfaces relax, and the barriers are the mean of its two interfaces'."}, "check_against_measurements": {"summary": "The barrier for holes was compared with five measured junctions (Schafranek et al., 2011; Treske et al., 2015; Baniecki et al., 2017; Kim et al., 2019; Hoffmann et al., 2026), which are too few for a verdict. Two of the five are photoemission values that their authors think 0.3 and 0.4 eV too small, and two more junctions were left out since laboratories disagree. Its mean error was 0.58 eV in a value, more than the measured values' mean size of 0.34 eV, and 0.43 eV in a change between two junctions, which beats predicting no change (0.73 eV) only through one of the five. Two barriers calculated as 1.1 eV were measured as 0.16 and 0.30 eV, and one calculated as −0.54 eV as 0.15 eV. HSE06, which hadn't been chosen beforehand, did better on the same five, with 0.37 eV in a value and 0.16 eV in a change. The barrier for electrons did worse than predicting no change, with a mean error of 1.2 eV on six junctions, whose values were derived from valence offsets and gaps, or from tunnelling fits that their authors call underestimates (Kim et al., 2017 and 2019; Cho et al., 2021). Alloys and the gaps are unchecked.", "properties": {"barrier for holes": {"bar": "missed, with too few cases, an error in a change of 0.43 eV, against a bar of 0.35 and 0.73 for predicting no change, and an error in a value of 0.58 eV, against a bar of 0.17", "least_change_taken_as_resolved": "0.75 eV"}}, "failed": {"barrier for electrons": "an error in a change of 0.83 eV, against a bar of 0.13 and 0.27 for predicting no change"}}, "warnings": "An alloy is one small ordered cell, the interfaces are undoped, and the atoms don't vibrate. Whether a layer could be grown, or would relax its strain, separate or take another structure, is untested. Each bulk layer keeps a centre of inversion, so a ferroelectric is calculated unpolarised. The superlattice's free planes can polarise. In five junctions with a titanate, barring their moves in the plane changed the r²SCAN line-up by up to 0.05 eV. Relaxed in the DFT code's r²SCAN, eleven alloys' lattice constants lay from 0.1% below to 0.8% above the interpolated ones, so an alloy's strains can be out by that much. Two B cations in equal amounts are in rock-salt order, whose gap may be far from a random alloy's. The layers share an AO plane at one interface and a BO₂ plane at the other, and the barriers are the mean of the two. Those planes leave no charge even where the cations' valences differ, so any electron gas is left out.", "definitions": "The barrier for electrons is the second layer's conduction edge less the first's, and that for holes is the first's valence edge less the second's. Of the four methods, the last is the result, and the only one that the check against measurements speaks of. The substrate only sets the lattice in the plane. Strain is positive under tension, against a lattice that in an alloy is interpolated linearly between calculated ones.", "barriers_from_the_first_layer_into_the_second_eV": {"r²SCAN": {"electrons": 0.734, "holes": -0.477}, "HSE06": {"electrons": 0.779, "holes": -0.138}, "dielectric-dependent hybrid": {"electrons": 0.838, "holes": -0.079}, "that hybrid with spin–orbit coupling": {"electrons": 0.837, "holes": -0.278}}, "calculated_alignment": "staggered (type II)", "layers": [{"material": "LaScO₃", "is_an_ordered_model_of_an_alloy": false, "strains_along_the_cell_vectors_in_the_plane_percent": [1.85, 1.85], "principal_strains_in_the_plane_percent": [1.85, 1.85], "strain_along_the_growth_percent": -1.52, "mean_bonds_A": {"Sc–O": 2.123}, "mean_B_O_B_angles_degrees": {"in the plane": 149.7, "across the plane": 145.3}, "electronic_permittivity_r2scan": 4.63, "share_of_exact_exchange": 0.216, "orbitals_of_the_edges_r2scan": {"valence": {"O 2p": 0.976, "La 5p": 0.006, "La 5d": 0.01}, "conduction": {"O 2p": 0.02, "Sc 3d": 0.629, "La 5d": 0.094, "La 4f": 0.256}}, "gap_eV": {"r²SCAN": 4.328, "HSE06": 5.658, "dielectric-dependent hybrid": 6.055, "that hybrid with spin–orbit coupling": 6.049}, "structure_before_relaxing_A": {"symbols": ["O", "O", "O", "O", "O", "O", "O", "O", "O", "O", "O", "O", "Sc", "Sc", "Sc", "Sc", "La", "La", "La", "La"], "cell": [[5.839, 0.0, 0.0], [0.0, 5.839, 0.0], [0.0, 0.0, 8.018373]], "positions": [[1.313775, 1.605725, -0.200476], [4.233275, 1.313775, 0.200476], [1.605725, 4.525225, -0.200476], [4.525225, 4.233275, 0.200476], [0.291925, 0.0, 2.004593], [2.627575, 2.9195, 2.004593], [1.313775, 1.605725, 4.209663], [4.233275, 1.313775, 3.80871], [1.605725, 4.525225, 4.209663], [4.525225, 4.233275, 3.80871], [-0.291925, 0.0, 6.01378], [3.211425, 2.9195, 6.01378], [0.0, 0.0, 0.0], [2.9195, 2.9195, 0.0], [0.0, 0.0, 4.009186], [2.9195, 2.9195, 4.009186], [2.9195, 0.0, 2.004593], [0.0, 2.9195, 2.004593], [2.9195, 0.0, 6.01378], [0.0, 2.9195, 6.01378]]}, "structure_after_relaxing_A": {"symbols": ["O", "O", "O", "O", "O", "O", "O", "O", "O", "O", "O", "O", "Sc", "Sc", "Sc", "Sc", "La", "La", "La", "La"], "cell": [[5.839, 0.0, 0.0], [0.0, 5.839, 0.0], [0.0, 0.0, 7.983397]], "positions": [[1.202129, 1.728747, 7.567553], [4.121629, 1.190753, 0.415844], [1.717371, 4.648247, 7.567553], [4.636871, 4.110253, 0.415844], [0.590585, 0.202235, 1.995849], [2.328915, 3.121735, 1.995849], [1.202129, 1.728747, 4.407543], [4.121629, 1.190753, 3.575854], [1.717371, 4.648247, 4.407543], [4.636871, 4.110253, 3.575854], [5.248415, -0.202235, 5.987548], [3.510085, 2.717265, 5.987548], [0.0, 0.0, -0.0], [2.9195, 2.9195, -0.0], [-0.0, -0.0, 3.991699], [2.9195, 2.9195, 3.991699], [2.965991, -0.24694, 1.995849], [-0.046491, 2.67256, 1.995849], [2.873009, 0.24694, 5.987548], [0.046491, 3.16644, 5.987548]]}}, {"material": "LaLuO₃", "is_an_ordered_model_of_an_alloy": false, "strains_along_the_cell_vectors_in_the_plane_percent": [-1.28, -1.28], "principal_strains_in_the_plane_percent": [-1.28, -1.28], "strain_along_the_growth_percent": 1.24, "mean_bonds_A": {"Lu–O": 2.201}, "warning": "The spin–orbit shift of a valence edge with Lu 4f in it is r²SCAN's, and is too large. In LaLuO₃ the DFT code gives 0.21 eV in r²SCAN, and 0.04 eV in the hybrid itself.", "mean_B_O_B_angles_degrees": {"in the plane": 142.5, "across the plane": 141.6}, "electronic_permittivity_r2scan": 4.37, "share_of_exact_exchange": 0.229, "orbitals_of_the_edges_r2scan": {"valence": {"O 2p": 0.664, "Lu 5p": 0.007, "Lu 4f": 0.291, "La 5p": 0.005, "La 5d": 0.025, "La 4f": 0.008}, "conduction": {"O 2p": 0.018, "Lu 5d": 0.311, "La 5d": 0.126, "La 4f": 0.545}}, "gap_eV": {"r²SCAN": 4.585, "HSE06": 6.299, "dielectric-dependent hybrid": 6.814, "that hybrid with spin–orbit coupling": 6.608}, "structure_before_relaxing_A": {"symbols": ["O", "O", "O", "O", "O", "O", "O", "O", "O", "O", "O", "O", "Lu", "Lu", "Lu", "Lu", "La", "La", "La", "La"], "cell": [[5.839, 0.0, 0.0], [0.0, 5.839, 0.0], [0.0, 0.0, 8.430158]], "positions": [[1.313775, 1.605725, -0.210756], [4.233275, 1.313775, 0.210756], [1.605725, 4.525225, -0.210756], [4.525225, 4.233275, 0.210756], [0.291947, 0.0, 2.107539], [2.627553, 2.9195, 2.107539], [1.313775, 1.605725, 4.425835], [4.233275, 1.313775, 4.004323], [1.605725, 4.525225, 4.425835], [4.525225, 4.233275, 4.004323], [-0.291947, 0.0, 6.322618], [3.211447, 2.9195, 6.322618], [0.0, 0.0, 0.0], [2.9195, 2.9195, 0.0], [0.0, 0.0, 4.215079], [2.9195, 2.9195, 4.215079], [2.9195, 0.0, 2.107539], [0.0, 2.9195, 2.107539], [2.9195, 0.0, 6.322618], [0.0, 2.9195, 6.322618]]}, "structure_after_relaxing_A": {"symbols": ["O", "O", "O", "O", "O", "O", "O", "O", "O", "O", "O", "O", "Lu", "Lu", "Lu", "Lu", "La", "La", "La", "La"], "cell": [[5.839, 0.0, 0.0], [0.0, 5.839, 0.0], [0.0, 0.0, 8.468865]], "positions": [[1.152584, 1.769421, 7.919944], [4.072084, 1.150079, 0.548921], [1.766916, 4.688921, 7.919944], [4.686416, 4.069579, 0.548921], [0.686302, 0.26695, 2.117216], [2.233198, 3.18645, 2.117216], [1.152584, 1.769421, 4.783353], [4.072084, 1.150079, 3.685512], [1.766916, 4.688921, 4.783353], [4.686416, 4.069579, 3.685512], [5.152698, -0.26695, 6.351649], [3.605802, 2.65255, 6.351649], [0.0, -0.0, -0.0], [2.9195, 2.9195, -0.0], [0.0, -0.0, 4.234432], [2.9195, 2.9195, 4.234432], [3.002387, -0.259673, 2.117216], [-0.082887, 2.659827, 2.117216], [2.836613, 0.259673, 6.351649], [0.082887, 3.179173, 6.351649]]}}], "superlattice": {"thicknesses_A": {"LaLuO₃": 23.3, "LaScO₃": 25.9}, "atoms_held": [1, 3, 6, 8, 11, 14, 17, 20, 23, 26, 29, 31, 34, 36, 39, 42, 45, 48, 51, 53, 56, 59, 63, 66, 70, 73, 76, 79, 82, 85, 89, 92, 95, 98, 102, 105, 108, 111, 115, 118], "structure_before_relaxing_A": {"symbols": ["O", "O", "O", "O", "O", "O", "O", "O", "O", "O", "O", "O", "O", "O", "O", "O", "O", "O", "O", "O", "O", "O", "O", "O", "O", "O", "O", "O", "O", "O", "O", "O", "O", "Lu", "Lu", "Lu", "Lu", "Lu", "Lu", "Lu", "Lu", "Lu", "Lu", "Lu", "La", "La", "La", "La", "La", "La", "La", "La", "La", "La", "La", "O", "O", "O", "O", "O", "O", "O", "O", "O", "O", "O", "O", "O", "O", "O", "O", "O", "O", "O", "O", "O", "O", "O", "O", "O", "O", "O", "O", "O", "O", "O", "O", "O", "O", "O", "O", "O", "O", "O", "Sc", "Sc", "Sc", "Sc", "Sc", "Sc", "Sc", "Sc", "Sc", "Sc", "Sc", "Sc", "Sc", "La", "La", "La", "La", "La", "La", "La", "La", "La", "La", "La", "La", "La"], "cell": [[5.839, 0.0, 0.0], [0.0, 5.839, 0.0], [0.0, 0.0, 49.235419]], "positions": [[1.152584, 1.769421, 48.686498], [1.152584, 1.769421, 7.919944], [1.152584, 1.769421, 16.388809], [4.072084, 1.150079, 9.017786], [4.072084, 1.150079, 17.486651], [1.766916, 4.688921, 48.686498], [1.766916, 4.688921, 7.919944], [1.766916, 4.688921, 16.388809], [4.686416, 4.069579, 9.017786], [4.686416, 4.069579, 17.486651], [0.686302, 0.26695, 2.117216], [0.686302, 0.26695, 10.586081], [0.686302, 0.26695, 19.054946], [2.233198, 3.18645, 2.117216], [2.233198, 3.18645, 10.586081], [2.233198, 3.18645, 19.054946], [1.152584, 1.769421, 4.783353], [1.152584, 1.769421, 13.252218], [1.152584, 1.769421, 21.721083], [4.072084, 1.150079, 3.685512], [4.072084, 1.150079, 12.154377], [4.072084, 1.150079, 20.623242], [1.766916, 4.688921, 4.783353], [1.766916, 4.688921, 13.252218], [1.766916, 4.688921, 21.721083], [4.686416, 4.069579, 3.685512], [4.686416, 4.069579, 12.154377], [4.686416, 4.069579, 20.623242], [5.152698, 5.57205, 6.351649], [5.152698, 5.57205, 14.820514], [3.605802, 2.65255, 6.351649], [3.605802, 2.65255, 14.820514], [3.605802, 2.65255, 23.289379], [0.0, 0.0, 0.0], [0.0, 0.0, 8.468865], [0.0, 0.0, 16.93773], [2.9195, 2.9195, 8.468865], [2.9195, 2.9195, 16.93773], [0.0, 0.0, 4.234432], [0.0, 0.0, 12.703297], [0.0, 0.0, 21.172162], [2.9195, 2.9195, 4.234432], [2.9195, 2.9195, 12.703297], [2.9195, 2.9195, 21.172162], [3.002387, 5.579327, 2.117216], [3.002387, 5.579327, 10.586081], [3.002387, 5.579327, 19.054946], [5.756113, 2.659827, 2.117216], [5.756113, 2.659827, 10.586081], [5.756113, 2.659827, 19.054946], [2.836613, 0.259673, 6.351649], [2.836613, 0.259673, 14.820514], [0.082887, 3.179173, 6.351649], [0.082887, 3.179173, 14.820514], [0.082887, 3.179173, 23.289379], [1.202129, 1.728747, 24.869384], [1.202129, 1.728747, 32.852781], [1.202129, 1.728747, 40.836178], [4.121629, 1.190753, 25.701072], [4.121629, 1.190753, 33.684469], [4.121629, 1.190753, 41.667866], [4.121629, 1.190753, 0.415844], [1.717371, 4.648247, 24.869384], [1.717371, 4.648247, 32.852781], [1.717371, 4.648247, 40.836178], [4.636871, 4.110253, 25.701072], [4.636871, 4.110253, 33.684469], [4.636871, 4.110253, 41.667866], [4.636871, 4.110253, 0.415844], [0.590585, 0.202235, 27.281077], [0.590585, 0.202235, 35.264474], [0.590585, 0.202235, 43.247871], [2.328915, 3.121735, 27.281077], [2.328915, 3.121735, 35.264474], [2.328915, 3.121735, 43.247871], [1.202129, 1.728747, 29.692771], [1.202129, 1.728747, 37.676168], [1.202129, 1.728747, 45.659565], [4.121629, 1.190753, 28.861082], [4.121629, 1.190753, 36.844479], [4.121629, 1.190753, 44.827876], [1.717371, 4.648247, 29.692771], [1.717371, 4.648247, 37.676168], [1.717371, 4.648247, 45.659565], [4.636871, 4.110253, 28.861082], [4.636871, 4.110253, 36.844479], [4.636871, 4.110253, 44.827876], [5.248415, 5.636765, 23.289379], [5.248415, 5.636765, 31.272776], [5.248415, 5.636765, 39.256173], [5.248415, 5.636765, 47.23957], [3.510085, 2.717265, 31.272776], [3.510085, 2.717265, 39.256173], [3.510085, 2.717265, 47.23957], [0.0, 0.0, 25.285228], [0.0, 0.0, 33.268625], [0.0, 0.0, 41.252022], [2.9195, 2.9195, 25.285228], [2.9195, 2.9195, 33.268625], [2.9195, 2.9195, 41.252022], [2.9195, 2.9195, -0.0], [0.0, 0.0, 29.276927], [0.0, 0.0, 37.260324], [0.0, 0.0, 45.243721], [2.9195, 2.9195, 29.276927], [2.9195, 2.9195, 37.260324], [2.9195, 2.9195, 45.243721], [2.965991, 5.59206, 27.281077], [2.965991, 5.59206, 35.264474], [2.965991, 5.59206, 43.247871], [5.792509, 2.67256, 27.281077], [5.792509, 2.67256, 35.264474], [5.792509, 2.67256, 43.247871], [2.873009, 0.24694, 23.289379], [2.873009, 0.24694, 31.272776], [2.873009, 0.24694, 39.256173], [2.873009, 0.24694, 47.23957], [0.046491, 3.16644, 31.272776], [0.046491, 3.16644, 39.256173], [0.046491, 3.16644, 47.23957]]}, "structure_after_relaxing_A": {"symbols": ["O", "O", "O", "O", "O", "O", "O", "O", "O", "O", "O", "O", "O", "O", "O", "O", "O", "O", "O", "O", "O", "O", "O", "O", "O", "O", "O", "O", "O", "O", "O", "O", "O", "Lu", "Lu", "Lu", "Lu", "Lu", "Lu", "Lu", "Lu", "Lu", "Lu", "Lu", "La", "La", "La", "La", "La", "La", "La", "La", "La", "La", "La", "O", "O", "O", "O", "O", "O", "O", "O", "O", "O", "O", "O", "O", "O", "O", "O", "O", "O", "O", "O", "O", "O", "O", "O", "O", "O", "O", "O", "O", "O", "O", "O", "O", "O", "O", "O", "O", "O", "O", "Sc", "Sc", "Sc", "Sc", "Sc", "Sc", "Sc", "Sc", "Sc", "Sc", "Sc", "Sc", "Sc", "La", "La", "La", "La", "La", "La", "La", "La", "La", "La", "La", "La", "La"], "cell": [[5.839, 0.0, 0.0], [0.0, 5.839, 0.0], [0.0, 0.0, 49.235419]], "positions": [[1.203293, 1.799173, 48.817839], [1.152584, 1.769421, 7.919944], [1.156411, 1.768455, 16.383953], [4.072084, 1.150079, 9.017786], [4.077462, 1.159354, 17.495661], [1.792294, 4.663518, 48.821811], [1.766916, 4.688921, 7.919944], [1.762938, 4.688009, 16.384149], [4.686416, 4.069579, 9.017786], [4.680759, 4.078918, 17.495844], [0.6732, 0.266205, 2.151715], [0.686302, 0.26695, 10.586081], [0.692571, 0.27507, 19.052361], [2.256698, 3.174814, 2.095876], [2.233198, 3.18645, 10.586081], [2.227233, 3.193947, 19.052597], [1.15012, 1.775286, 4.783995], [1.152584, 1.769421, 13.252218], [1.134697, 1.791978, 21.719573], [4.064483, 1.149314, 3.676201], [4.072084, 1.150079, 12.154377], [4.070698, 1.153437, 20.637547], [1.762916, 4.689463, 4.776502], [1.766916, 4.688921, 13.252218], [1.786981, 4.713067, 21.716987], [4.686543, 4.072159, 3.673533], [4.686416, 4.069579, 12.154377], [4.689967, 4.071576, 20.640142], [5.145759, 5.571889, 6.35679], [5.152698, 5.57205, 14.820514], [3.60631, 2.65264, 6.347225], [3.605802, 2.65255, 14.820514], [3.5557, 2.684993, 23.28185], [0.015543, 0.00883, 0.069261], [0.0, 0.0, 8.468865], [0.001454, 0.003579, 16.938528], [2.9195, 2.9195, 8.468865], [2.917671, 2.923237, 16.938489], [-0.012251, 0.006282, 4.246349], [0.0, 0.0, 12.703297], [0.014609, 0.005438, 21.166783], [2.921644, 2.920208, 4.227026], [2.9195, 2.9195, 12.703297], [2.904022, 2.925527, 21.165891], [2.990006, 5.583378, 2.096929], [3.002387, 5.579327, 10.586081], [3.007874, 5.585203, 19.062604], [5.760484, 2.67837, 2.102135], [5.756113, 2.659827, 10.586081], [5.749314, 2.664847, 19.062435], [2.830691, 0.260754, 6.348628], [2.836613, 0.259673, 14.820514], [0.083628, 3.179397, 6.352298], [0.082887, 3.179173, 14.820514], [0.060073, 3.16915, 23.309676], [1.212806, 1.712319, 24.868783], [1.202129, 1.728747, 32.852781], [1.203733, 1.729275, 40.835936], [4.128743, 1.189957, 25.716717], [4.121629, 1.190753, 33.684469], [4.123508, 1.190746, 41.666479], [4.061589, 1.210375, 0.521037], [1.707822, 4.632361, 24.870637], [1.717371, 4.648247, 32.852781], [1.718479, 4.647603, 40.837109], [4.630722, 4.109132, 25.715396], [4.636871, 4.110253, 33.684469], [4.638709, 4.110538, 41.665201], [4.624818, 4.075443, 0.52849], [0.58657, 0.195465, 27.279506], [0.590585, 0.202235, 35.264474], [0.59523, 0.204115, 43.245298], [2.333035, 3.113632, 27.27923], [2.328915, 3.121735, 35.264474], [2.333848, 3.12306, 43.252986], [1.199006, 1.727289, 29.689344], [1.202129, 1.728747, 37.676168], [1.214245, 1.725816, 45.664548], [4.118553, 1.182967, 28.866776], [4.121629, 1.190753, 36.844479], [4.13382, 1.202918, 44.823122], [1.72002, 4.646799, 29.688632], [1.717371, 4.648247, 37.676168], [1.719018, 4.647627, 45.661387], [4.639294, 4.102398, 28.866983], [4.636871, 4.110253, 36.844479], [4.636799, 4.115485, 44.815494], [5.203459, 5.605595, 23.281919], [5.249506, 5.63424, 31.273312], [5.248415, 5.636765, 39.256173], [5.226957, 5.623631, 47.219331], [3.508616, 2.714618, 31.273296], [3.510085, 2.717265, 39.256173], [3.530765, 2.711775, 47.267267], [-0.015229, -0.0066, 25.281344], [0.0, 0.0, 33.268625], [0.001697, 0.000699, 41.251163], [2.931826, 2.914469, 25.281446], [2.9195, 2.9195, 33.268625], [2.92091, 2.920114, 41.253954], [2.906562, 2.929967, 0.064821], [-0.001553, -0.005008, 29.276498], [0.0, 0.0, 37.260324], [0.001267, 4e-05, 45.238788], [2.920088, 2.914909, 29.276534], [2.9195, 2.9195, 37.260324], [2.931543, 2.925329, 45.254087], [2.960194, 5.586504, 27.286857], [2.965991, 5.59206, 35.264474], [2.969649, 5.593095, 43.247884], [5.795489, 2.665658, 27.286882], [5.792509, 2.67256, 35.264474], [5.796253, 2.674273, 43.244383], [2.855777, 0.251855, 23.310056], [2.873912, 0.245051, 31.27298], [2.873009, 0.24694, 39.256173], [2.875514, 0.264176, 47.235771], [0.04525, 3.164272, 31.273146], [0.046491, 3.16644, 39.256173], [0.058406, 3.166946, 47.228288]]}}, "run_times": ["r²SCAN relaxation of a strained layer in the DFT code, 4 runs (20 atoms): 38 to 150 s each on 16 vCPUs (AMD EPYC, Intel Xeon).", "r²SCAN bands and permittivity of a strained layer in the DFT code, 2 runs (20 atoms): 95 to 203 s each on 16 vCPUs (Intel Xeon).", "r²SCAN, HSE06, dielectric-dependent hybrid and spin–orbit levels of a strained layer in the DFT code, 2 runs (20 atoms): 152 to 423 s each on 16 vCPUs (AMD EPYC, Intel Xeon).", "r²SCAN relaxation of the superlattice (120 atoms): 193 s on 16 vCPUs (AMD EPYC)."]}